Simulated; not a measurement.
{"formula": "Li2Ni3O6", "space_group": "P-1", "property": "Bader charges", "method": {"name": "r²SCAN+U (U = 2.4 eV on Ni), with Bader's analysis of the density", "program": "our DFT code", "known_error": "In our tests on over 100 crystals, our DFT code's and VASP's mean charges of an element differed by 0.01 e in the median, and by about 0.3 e at most, in perchlorates, where our DFT code's match a calculation with all the electrons."}, "notes": ["Sites are numbered by element in the order of the structure's list, and are given only where an element's atoms differ by 0.05 e or more.", "A Bader charge is not an oxidation state: in a salt it's usually smaller, and in an alloy it also counts how the atoms share the space.", "Our own script averages the atoms' charges, and gives any maximum of the density on a bond between two like atoms of a non-metal or metalloid to those atoms.", "The remaining notes are on the crystal's structure and ground state.", "In our tests on oxides, the gap in r²SCAN with a U missed measured ones by 0.5 eV on average, and was about as often too wide as too narrow.", "r²SCAN+U can choose the wrong magnetic order, or give one to a crystal that really has none."], "structure": {"cell": {"a": 2.842, "b": 5.752, "c": 6.516, "alpha": 73.82, "beta": 78.35, "gamma": 87.56}, "sites": [["Li", "2i", 0.3376, 0.1972, 0.3032], ["Ni", "1a", 0, 0, 0], ["Ni", "2i", 0.3412, 0.6686, 0.3314], ["O", "2i", 0.1115, 0.082, 0.6963], ["O", "2i", 0.2064, 0.5776, 0.638], ["O", "2i", 0.4925, 0.2185, 0.9793]], "relaxed_in": "r²SCAN+U (U = 2.4 eV on Ni)", "starting_structure": "a calculated one from the Materials Project"}, "values": {"mean_charges_e": {"Li": 0.91, "Ni": 1.47, "O": -1.04}, "charges_of_unlike_sites_e": {"Ni1": 1.52, "Ni2": 1.45, "O1": -1.09, "O2": -1.1, "O3": -0.93}, "mean_basin_volumes_Å3": {"Li": 3.0, "Ni": 7.1, "O": 12.1}}, "ground_state": {"method": "r²SCAN+U", "program": "our DFT code", "energy_above_hull_meV_per_atom": 34, "magnetic_order": "antiferromagnetic"}, "run_times": {"this_property": ["Our DFT code, r²SCAN+U single point with Bader charges (22 atoms, 245 k-points, spin-polarised): 2.4 min on 16 vCPUs (Intel Xeon)."]}}